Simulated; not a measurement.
{"material": "amorphous SiO₂/largely crystalline HfO₂ with an oxide layer of 75% Sn and 25% Tc", "family": "dipole layers between amorphous silica and largely crystalline hafnia", "design": {"dopant": "Tc", "codopant": "Sn", "share": 75}, "added_cations_1e14_per_cm2": {"Sn": 5.44, "Tc": 1.81}, "method": "Learned potentials made this structure. NEP89 quenched the two films, and PET-MAD relaxed them, and then, with every mass set to 25 u, melted the middle of the stack at 5000 K, held it at 3200 K for 4.5 ps, cooled it to 1400 K in 9 ps and then to 100 K, and relaxed it. r²SCAN at 500 eV (PAW, Γ point, dipole correction) then relaxed it for up to 12 steps, towards 0.12 eV/Å. Atoms tagged 0 stayed where the potentials put them, and those tagged 2 moved as one body. The undoped stacks' and crystalline oxides' values were calculated beforehand in the DFT code, with the same PAW files. A threshold shift is the vacuum step of a blank, which is the same stack with a layer of HfO₂, less this stack's. In trials with Tc alone, no chain of bonds joined the silica to the hafnia in 8 of 11 cells. The shift of such a cell is that of two separate faces with the oxide between them, and not of a bonded gate stack.", "check_against_measurements": "This method missed its check: for six elements, differences between mean shifts were 0.32 V off, where 0.25 was allowed and predicting no change gives 0.44. That supports a large change's direction, and not its size. The other quantities are unchecked. No measured shift was compared for Sn. No measured shift was compared for Tc.", "limits": "There is no silicon channel, gate metal or fixed charge, and the layer was put at the interface by hand. The potentials have no explicit long-range electrostatics. PET-MAD's energies favour large dipoles more than r²SCAN's do, so it probably exaggerates differences between layers. The slab's free faces can set its gap. The melt's height is fixed by an assumed volume for each oxide, which the added thickness mostly repeats.", "note": "This is one small glass. Its step scatters from glass to glass by 0.6 to 1.2 V, depending on the layer, so only the mean of many is a prediction. A state's shares are as the DFT code divides it among the atoms, and another division would give other shares.", "zero_of_the_shifts": "The blank only adds HfO₂ to HfO₂, which should shift nothing, yet its vacuum step lies 0.26 ± 0.05 V from that of the stack with no layer, for an unknown cause. So the zero of these shifts is unsure by about that much, and those from the blank were mostly more negative than the measured ones.", "threshold_shift_of_all_cells_V": {"mean": 0.016, "standard_error": 0.079, "cells": 110, "mean_from_the_stack_with_no_layer": 0.303}, "r2SCAN": {"vacuum_step_hafnia_less_silica_eV": -0.811, "slab_gap_eV": 1.316, "highest_filled_state_shares": {"O": 0.95, "Si": 0.0, "Hf": 0.05, "Sn": 0.0, "Tc": 0.0}, "lowest_empty_state_shares": {"O": 0.5, "Si": 0.0, "Hf": 0.02, "Sn": 0.0, "Tc": 0.48}, "threshold_shift_V": 0.264, "largest_force_left_eV_per_angstrom": 0.319, "dopants": {"Sn": {"effective_coordination_number": 5.17, "oxygen_bond_angstrom": 2.047, "share_of_its_oxygens_on_Si": 0.38, "share_of_its_oxygens_on_Hf": 0.38}, "Tc": {"effective_coordination_number": 3.86, "oxygen_bond_angstrom": 1.734, "share_of_its_oxygens_on_Si": 0.0, "share_of_its_oxygens_on_Hf": 0.33}}, "Si_O_Si_bridges": 44, "oxygens_on_one_Si": 8, "O_O_bonds": 0}, "structure_from_the_learned_potentials": {"cell_angstrom": [10.5, 10.5, 30.0], "elements": "O O Si Si O O O O O Si O O O Si Si Si O O Si O Si O O Si O Si O Si O O O O O O O Si Si O Si O Si Si Si O O O Si Si O Si O O O O Si O O Si O O O O O O Si O O O O O Si O Hf O O O O Hf Hf Hf O O O O O Hf O Hf O Hf O O O O Hf Hf O O Hf O O O Hf Hf Hf O O O O Hf O O Hf O O Hf Hf O O O O O O O O Hf O Hf O O O O Hf O O O Hf Hf O Hf O O Hf O O O Sn Sn O O O O O Tc Sn O O Sn Sn O O O O O O Sn O O O Tc O", "tags": "010111000101001111101011001110110110000000100001010000011011101101010011221212221111212121112222121211121222112221121122122111121112122122211212111111111111111111111111111", "positions_angstrom": [[4.548, 9.423, 6.225], [9.834, 3.503, 9.286], [1.286, 8.733, 8.834], [0.598, 2.564, 9.684], [3.604, 1.409, 13.49], [3.507, 0.864, 10.677], [8.358, 1.677, 8.395], [8.595, 7.397, 7.689], [8.01, 4.345, 7.5], [4.711, 6.224, 10.202], [7.079, 8.586, 5.736], [0.344, 1.522, 10.886], [4.397, 6.359, 8.612], [4.321, 5.8, 7.116], [5.585, 8.591, 12.094], [3.336, 0.368, 12.216], [8.832, 8.678, 9.902], [7.776, 5.155, 12.317], [9.013, 6.001, 11.72], [0.946, 1.65, 8.377], [9.357, 7.34, 9.123], [2.76, 8.645, 8.147], [5.903, 1.379, 9.628], [6.379, 2.732, 14.329], [8.089, 6.135, 5.509], [7.242, 4.876, 6.156], [7.002, 9.327, 11.726], [4.36, 1.898, 9.741], [4.416, 9.692, 12.451], [6.336, 0.711, 5.253], [5.069, 7.685, 10.83], [3.282, 5.685, 10.791], [6.229, 2.314, 7.293], [5.026, 5.241, 12.88], [0.783, 5.634, 18.831], [0.662, 1.818, 6.767], [0.393, 9.435, 6.16], [3.767, 2.085, 8.227], [6.037, 2.273, 5.695], [2.039, 2.406, 6.191], [8.977, 3.139, 7.964], [6.831, 1.205, 8.293], [0.586, 10.493, 11.356], [0.237, 0.528, 5.86], [6.647, 10.227, 7.672], [4.456, 2.57, 5.554], [3.451, 2.866, 6.81], [8.556, 8.902, 11.491], [1.895, 8.942, 5.718], [2.911, 4.134, 11.052], [9.952, 2.892, 6.682], [6.951, 3.549, 5.184], [3.434, 4.455, 7.092], [9.718, 8.455, 5.566], [8.378, 7.651, 6.101], [4.218, 3.251, 10.62], [1.751, 3.611, 10.066], [3.227, 8.516, 6.573], [9.67, 9.994, 11.955], [10.391, 5.339, 12.216], [2.192, 10.163, 15.72], [3.613, 6.975, 6.245], [6.32, 3.08, 12.702], [5.926, 5.165, 10.542], [6.135, 9.835, 6.175], [8.941, 6.099, 10.083], [0.512, 7.299, 9.011], [8.866, 7.526, 12.286], [0.296, 9.447, 7.773], [5.799, 5.492, 6.55], [6.273, 4.615, 12.071], [1.222, 9.55, 10.202], [1.531, 0.163, 23.287], [5.366, 8.918, 22.808], [6.29, 7.123, 21.071], [0.163, 0.167, 24.76], [1.132, 7.21, 20.899], [9.368, 1.913, 24.387], [1.53, 7.163, 23.286], [9.368, 8.912, 24.39], [0.898, 3.501, 14.578], [6.529, 3.425, 17.073], [6.121, 8.68, 18.981], [2.066, 2.018, 18.726], [5.411, 7.166, 24.766], [7.882, 7.637, 19.708], [8.223, 0.163, 24.815], [2.561, 6.906, 19.065], [2.643, 1.913, 23.003], [5.224, 5.186, 20.747], [1.59, 3.692, 21.195], [9.233, 8.874, 20.27], [0.164, 7.166, 24.76], [8.223, 3.664, 24.814], [4.116, 8.912, 24.391], [6.78, 7.164, 23.292], [1.46, 7.373, 13.826], [0.116, 5.419, 22.802], [0.673, 9.183, 20.419], [7.891, 1.914, 23.003], [4.241, 0.61, 20.366], [1.538, 0.318, 21.185], [1.38, 0.894, 17.306], [1.531, 3.664, 23.286], [5.006, 9.217, 20.637], [8.222, 7.162, 24.816], [5.412, 0.165, 24.764], [7.892, 5.414, 23.002], [3.919, 8.007, 15.415], [5.898, 1.855, 20.636], [7.894, 8.913, 23.004], [5.412, 3.665, 24.766], [4.115, 5.413, 24.392], [9.08, 4.417, 17.488], [6.768, 3.77, 21.146], [4.116, 1.912, 24.392], [5.33, 8.261, 17.102], [8.499, 7.336, 17.825], [0.116, 8.918, 22.803], [5.365, 5.418, 22.808], [3.453, 5.704, 20.281], [0.163, 3.665, 24.758], [2.97, 3.664, 24.814], [3.206, 8.589, 19.961], [6.005, 1.191, 14.757], [0.147, 5.089, 20.662], [6.57, 0.021, 21.203], [6.78, 0.162, 23.292], [0.919, 9.86, 18.538], [2.916, 5.308, 14.833], [5.803, 6.085, 16.009], [2.971, 0.163, 24.814], [10.092, 6.298, 17.282], [0.116, 1.918, 22.801], [2.644, 8.914, 23.0], [9.665, 3.442, 20.2], [9.367, 5.413, 24.388], [6.779, 3.664, 23.292], [5.364, 1.919, 22.808], [2.618, 2.032, 20.55], [1.524, 7.189, 17.158], [2.97, 7.163, 24.813], [8.081, 3.863, 19.249], [2.643, 5.414, 23.001], [3.914, 4.159, 17.482], [8.782, 10.386, 14.866], [4.193, 0.58, 15.38], [3.038, 3.287, 14.453], [2.971, 2.031, 16.042], [4.696, 10.094, 16.98], [8.625, 10.182, 17.518], [5.086, 3.614, 14.99], [7.025, 8.554, 15.909], [5.454, 4.717, 17.195], [9.623, 3.434, 15.744], [7.889, 3.137, 14.821], [4.336, 3.226, 20.509], [0.976, 5.437, 13.843], [4.584, 6.433, 14.334], [7.125, 2.142, 19.158], [5.781, 7.734, 13.428], [1.783, 10.462, 12.462], [8.726, 5.835, 20.098], [10.32, 1.824, 16.641], [10.083, 5.486, 15.401], [1.869, 8.233, 15.526], [2.455, 3.963, 12.6], [4.203, 6.869, 17.926], [10.098, 8.266, 15.949], [8.62, 9.287, 16.11], [6.191, 5.205, 18.84]]}, "structure_after_r2SCAN": {"cell_angstrom": [10.5, 10.5, 30.0], "elements": "O O Si Si O O O O O Si O O O Si Si Si O O Si O Si O O Si O Si O Si O O O O O O O Si Si O Si O Si Si Si O O O Si Si O Si O O O O Si O O Si O O O O O O Si O O O O O Si O Hf O O O O Hf Hf Hf O O O O O Hf O Hf O Hf O O O O Hf Hf O O Hf O O O Hf Hf Hf O O O O Hf O O Hf O O Hf Hf O O O O O O O O Hf O Hf O O O O Hf O O O Hf Hf O Hf O O Hf O O O Sn Sn O O O O O Tc Sn O O Sn Sn O O O O O O Sn O O O Tc O", "tags": "010111000101001111101011001110110110000000100001010000011011101101010011221212221111212121112222121211121222112221121122122111121112122122211212111111111111111111111111111", "positions_angstrom": [[4.548, 9.423, 6.225], [9.847, 3.513, 9.278], [1.286, 8.733, 8.834], [0.649, 2.62, 9.656], [3.738, 1.408, 13.336], [3.491, 0.891, 10.621], [8.358, 1.677, 8.395], [8.595, 7.397, 7.689], [8.01, 4.345, 7.5], [4.809, 6.271, 10.169], [7.079, 8.586, 5.736], [0.473, 1.61, 10.896], [4.397, 6.359, 8.612], [4.321, 5.8, 7.116], [5.635, 8.627, 11.978], [3.363, 0.347, 12.14], [8.853, 8.714, 9.874], [7.87, 5.288, 12.378], [9.111, 6.1, 11.747], [0.946, 1.65, 8.377], [9.36, 7.359, 9.12], [2.76, 8.645, 8.147], [5.914, 1.366, 9.628], [6.678, 2.512, 14.037], [8.089, 6.135, 5.509], [7.242, 4.876, 6.156], [7.05, 9.382, 11.692], [4.382, 1.904, 9.716], [4.422, 9.66, 12.337], [6.336, 0.711, 5.253], [5.172, 7.766, 10.67], [3.394, 5.752, 10.811], [6.229, 2.314, 7.293], [5.133, 5.076, 12.947], [1.31, 5.526, 18.636], [0.662, 1.818, 6.767], [0.393, 9.435, 6.16], [3.767, 2.085, 8.227], [6.037, 2.273, 5.695], [2.039, 2.406, 6.191], [8.977, 3.139, 7.964], [6.831, 1.205, 8.293], [0.632, 10.559, 11.325], [0.237, 0.528, 5.86], [6.647, 10.227, 7.672], [4.456, 2.57, 5.554], [3.451, 2.866, 6.81], [8.605, 8.982, 11.457], [1.895, 8.942, 5.718], [2.992, 4.193, 10.945], [9.952, 2.892, 6.682], [6.951, 3.549, 5.184], [3.434, 4.455, 7.092], [9.718, 8.455, 5.566], [8.378, 7.651, 6.101], [4.283, 3.294, 10.539], [1.802, 3.703, 9.973], [3.227, 8.516, 6.573], [9.685, 10.115, 11.88], [10.534, 5.492, 12.187], [2.526, 10.2, 15.514], [3.613, 6.975, 6.245], [6.62, 3.063, 12.467], [6.026, 5.24, 10.552], [6.135, 9.835, 6.175], [8.961, 6.142, 10.114], [0.512, 7.299, 9.011], [8.984, 7.64, 12.283], [0.296, 9.447, 7.773], [5.799, 5.492, 6.55], [6.415, 4.65, 12.058], [1.234, 9.578, 10.184], [2.052, 0.215, 23.037], [5.887, 8.969, 22.558], [6.807, 7.225, 20.845], [0.684, 0.219, 24.51], [1.648, 7.332, 20.561], [9.889, 1.964, 24.138], [2.052, 7.215, 23.036], [9.889, 8.963, 24.14], [1.068, 3.364, 14.344], [6.946, 3.898, 16.865], [6.617, 8.713, 18.677], [2.437, 2.001, 18.535], [5.932, 7.218, 24.516], [8.31, 7.624, 19.396], [8.744, 0.214, 24.566], [2.996, 6.935, 18.902], [3.164, 1.965, 22.754], [5.66, 5.186, 20.539], [2.061, 3.699, 20.948], [9.588, 8.879, 20.045], [0.685, 7.218, 24.511], [8.744, 3.715, 24.565], [4.637, 8.963, 24.141], [7.301, 7.215, 23.042], [2.323, 7.172, 13.69], [0.637, 5.471, 22.553], [1.007, 9.24, 20.214], [8.412, 1.965, 22.754], [4.73, 0.634, 20.141], [2.017, 0.331, 20.936], [1.714, 0.894, 17.116], [2.052, 3.715, 23.037], [5.567, 9.236, 20.403], [8.744, 7.214, 24.567], [5.933, 0.217, 24.515], [8.413, 5.466, 22.753], [4.189, 8.025, 15.429], [6.363, 1.885, 20.38], [8.415, 8.964, 22.754], [5.933, 3.717, 24.516], [4.636, 5.464, 24.142], [9.561, 4.343, 17.274], [7.255, 3.8, 20.893], [4.637, 1.964, 24.143], [5.707, 8.377, 16.862], [9.001, 7.4, 17.474], [0.638, 8.969, 22.554], [5.886, 5.47, 22.559], [3.897, 5.744, 20.093], [0.684, 3.716, 24.509], [3.492, 3.716, 24.565], [3.873, 8.588, 19.578], [6.383, 0.895, 14.28], [0.577, 5.005, 20.418], [7.092, 0.081, 20.937], [7.302, 0.214, 23.043], [1.326, 9.805, 18.315], [3.105, 5.105, 14.861], [5.94, 6.043, 15.63], [3.492, 0.214, 24.565], [10.555, 6.207, 17.141], [0.637, 1.97, 22.552], [3.166, 8.965, 22.75], [10.019, 3.432, 20.007], [9.888, 5.465, 24.139], [7.3, 3.715, 23.042], [5.886, 1.97, 22.558], [3.095, 2.025, 20.318], [1.941, 7.178, 16.994], [3.491, 7.215, 24.564], [8.453, 3.889, 18.987], [3.164, 5.465, 22.752], [4.324, 4.174, 17.296], [9.138, 10.277, 14.675], [4.596, 0.721, 15.204], [3.264, 3.198, 14.308], [3.217, 2.005, 15.929], [5.108, 10.214, 16.784], [9.109, 10.066, 17.292], [5.295, 3.086, 14.774], [7.379, 8.497, 15.702], [5.725, 5.046, 17.11], [9.897, 3.328, 15.533], [8.137, 2.954, 14.665], [4.803, 3.274, 20.281], [1.265, 5.351, 13.703], [4.463, 6.481, 14.134], [7.474, 2.203, 18.812], [5.769, 7.677, 13.25], [1.815, 10.461, 12.442], [9.27, 5.879, 19.694], [10.608, 1.745, 16.46], [10.459, 5.477, 15.24], [2.162, 8.297, 15.383], [2.574, 4.003, 12.5], [4.797, 6.751, 17.756], [10.555, 8.192, 15.578], [9.024, 9.156, 15.902], [6.714, 5.393, 18.749]]}, "run_times": ["melt and quench of 2 cells with the learned potential PET-MAD, 64 runs (171 atoms): 4,347 to 7,940 s each on 4 vCPUs (AMD EPYC).", "r²SCAN relaxation, 126 runs (171 atoms): 133 to 1,594 s each on 16 vCPUs (AMD EPYC, Intel Xeon).", "HSE06 single point, 4 runs (171 atoms): 742 to 1,314 s each on 16 vCPUs (AMD EPYC)."]}